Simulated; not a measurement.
{"formula": "V2Mn4Al3", "space_group": "P-3m1", "property": "Bader charges", "method": {"name": "r²SCAN, with Bader's analysis of the density", "program": "our DFT code", "known_error": "In our tests on over 100 crystals, our DFT code's and VASP's mean charges of an element differed by 0.01 e in the median, and by about 0.3 e at most, in perchlorates, where our DFT code's match a calculation with all the electrons."}, "notes": ["Sites are numbered by element in the order of the structure's list, and are given only where an element's atoms differ by 0.05 e or more.", "A Bader charge is not an oxidation state: in a salt it's usually smaller, and in an alloy it also counts how the atoms share the space.", "Our own script averages the atoms' charges, and gives any maximum of the density on a bond between two like atoms of a non-metal or metalloid to those atoms.", "Electrons between the atoms, as in an electride, count as an atom's unless the density has a maximum there.", "The remaining notes are on the crystal's structure and ground state.", "r²SCAN can give a metal moments that are too large, or that the real one lacks, and can choose the wrong order.", "r²SCAN's large moments on Mn made several metals' volumes over 5% too large in our tests."], "values": {"mean_charges_e": {"V": 0.52, "Mn": -0.5, "Al": 0.32}, "charges_of_unlike_sites_e": {"Mn1": -0.54, "Mn2": -0.46, "Al1": 0.43, "Al2": 0.26}, "mean_basin_volumes_Å3": {"V": 12.4, "Mn": 15.5, "Al": 12.9}}, "structure": {"cell": {"a": 4.28, "c": 7.915}, "sites": [["V", "2d", "1/3", "2/3", 0.2193], ["Mn", "2c", 0, 0, 0.3337], ["Mn", "2d", "1/3", "2/3", 0.8914], ["Al", "1a", 0, 0, 0], ["Al", "2d", "1/3", "2/3", 0.5671]], "relaxed_in": "r²SCAN", "starting_structure": "a calculated one from the Alexandria database"}, "ground_state": {"method": "r²SCAN", "program": "our DFT code", "energy_above_hull_meV_per_atom": 15, "magnetic_order": "antiferromagnetic"}, "run_times": {"this_property": ["Our DFT code, r²SCAN single point with Bader charges (18 atoms, 450 k-points, spin-polarised): 42 s on 16 vCPUs (AMD EPYC)."]}}